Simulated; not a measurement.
{"formula": "SnS", "space_group": "Cmc2_1", "property": "Seebeck coefficient against doping and temperature", "of": {"carriers": "holes"}, "method": {"name": "Boltzmann equation at a constant relaxation time, on r²SCAN's bands with spin–orbit coupling and without rVV10", "program": "The DFT code and BoltzTraP2 26.3.1", "known_error": "In our only tests with gaps over 1 eV in r²SCAN, on three oxides and TiCoSb, whose gaps reach 2.2 eV, it fell short of all 14 measured coefficients, typically by a third."}, "notes": ["BoltzTraP2 interpolated the bands from 533 k-points that symmetry leaves distinct, and misses further points near the edges by about 1 meV.", "Each mass is that of one parabolic band with as many holes and the same conductivity or Seebeck coefficient.", "The values without an axis are for grains of all orientations side by side.", "While one sign of carrier conducts, the coefficient depends on how the relaxation time changes with energy, and not on its length. The second set of values has scattering in proportion to the density of states, which in doped crystals missed measurements by more, nearly always falling short, and sometimes had the wrong sign.", "Doping only moves the Fermi level in the static crystal's bands, which is crude at 10²¹ per cm³. Phonon drag and polarons are left out, and whether the crystal can be so doped or so heated isn't calculated.", "The remaining notes are on the crystal's structure and ground state.", "A real form can lie above another if it is made at high pressure or temperature. DFT can also misrank two forms, as r²SCAN puts rutile above anatase, and hcp Co above bcc."], "caution": "Some of these results are doubtful; see the notes after them.", "structure": {"cell": {"a": 3.977, "b": 11.472, "c": 4.328}, "sites": [["Sn", "4a", 0, 0.1212, 0], ["S", "4a", 0, 0.3451, 0.103]], "relaxed_in": "r²SCAN+rVV10", "starting_structure": "a calculated one from the Alexandria database"}, "values": {"net_doping_per_cm3": [1e+18, 1e+19, 1e+20, 1e+21], "seebeck_coefficient_microvolt_per_K": {"300 K": [433, 240, 90, 50], "600 K": [546, 350, 180, 93], "900 K": [628, 440, 258, 132]}, "seebeck_coefficient_with_scattering_by_density_of_states_microvolt_per_K": {"300 K": [378, 188, 41, -20], "600 K": [466, 270, 92, -13], "900 K": [514, 333, 145, 9]}, "seebeck_coefficient_by_axis_microvolt_per_K": {"a": {"300 K": [452, 259, 107, 59], "600 K": [576, 380, 208, 107], "900 K": [665, 473, 288, 148]}, "b": {"300 K": [436, 244, 91, 59], "600 K": [549, 354, 184, 110], "900 K": [614, 450, 269, 149]}, "c": {"300 K": [427, 234, 84, 42], "600 K": [534, 338, 168, 79], "900 K": [616, 422, 240, 114]}}, "conductivity_over_relaxation_time_1e18_per_ohm_m_s": {"300 K": [0.086, 0.84, 7.4, 48], "600 K": [0.073, 0.72, 6.6, 44], "900 K": [0.059, 0.58, 5.4, 38]}, "conductivity_over_relaxation_time_by_axis_1e18_per_ohm_m_s": {"a": {"300 K": [0.045, 0.46, 4.8, 46], "600 K": [0.047, 0.47, 4.7, 41], "900 K": [0.044, 0.44, 4.3, 36]}, "b": {"300 K": [0.042, 0.41, 3.7, 24], "600 K": [0.037, 0.36, 3.3, 24], "900 K": [0.031, 0.3, 2.8, 22]}, "c": {"300 K": [0.17, 1.6, 14, 75], "600 K": [0.14, 1.3, 12, 66], "900 K": [0.1, 0.99, 9.1, 57]}}, "undoped_seebeck_coefficient_microvolt_per_K": {"600 K": -146, "900 K": -179}, "undoped_seebeck_coefficient_with_scattering_by_density_of_states_microvolt_per_K": {"600 K": -487, "900 K": -390}, "undoped_seebeck_coefficient_by_axis_microvolt_per_K": {"a": {"600 K": 234, "900 K": 61}, "b": {"600 K": -780, "900 K": -579}, "c": {"600 K": 601, "900 K": 298}}, "undoped_conductivity_over_relaxation_time_1e18_per_ohm_m_s": {"600 K": 0.00012, "900 K": 0.0085}, "undoped_conductivity_over_relaxation_time_by_axis_1e18_per_ohm_m_s": {"a": {"600 K": 5.4e-05, "900 K": 0.0046}, "b": {"600 K": 0.00018, "900 K": 0.013}, "c": {"600 K": 0.00012, "900 K": 0.0083}}, "undoped_carriers_of_each_sign_per_cm3": {"600 K": 680000000000000.0, "900 K": 5.5e+16}, "fermi_level_below_the_valence_band_top_eV": {"300 K": [-0.07, 0.0, 0.11, 0.32], "600 K": [-0.19, -0.07, 0.07, 0.3], "900 K": [-0.36, -0.18, 0.01, 0.26]}, "conductivity_mass_in_electron_masses": {"300 K": [0.33, 0.34, 0.38, 0.58], "600 K": [0.39, 0.39, 0.43, 0.65], "900 K": [0.49, 0.49, 0.52, 0.74]}, "seebeck_mass_in_electron_masses": {"300 K": [0.62, 0.63, 0.69, 1.7], "600 K": [0.75, 0.76, 0.87, 1.7], "900 K": [1.0, 1.0, 1.1, 1.7]}, "highest_power_factor_over_relaxation_time_1e10_W_per_m_K2_s": {"300 K": 12, "600 K": 38, "900 K": 66}, "doping_at_that_power_factor_per_cm3": {"300 K": 1e+21, "600 K": 1e+21, "900 K": 1e+21}, "seebeck_coefficient_at_that_power_factor_microvolt_per_K": {"300 K": 50, "600 K": 93, "900 K": 132}, "with_a_coefficient_of_at_least_100_microvolt_per_K": {"highest_power_factor_over_relaxation_time_1e10_W_per_m_K2_s": {"300 K": 6.2, "600 K": 37}, "doping_at_that_power_factor_per_cm3": {"300 K": 4e+19, "600 K": 8e+20}, "seebeck_coefficient_at_that_power_factor_microvolt_per_K": {"300 K": 134, "600 K": 101}}, "gap_of_these_bands_eV": 1.1}, "ground_state": {"method": "r²SCAN+rVV10", "program": "dft", "energy_above_hull_meV_per_atom": 7, "magnetic_order": "none"}, "notes_on_the_results": {"notes": ["The bands have a gap of 1.10 eV, against a gap of 1.12 eV without spin–orbit coupling.", "Within 0.3 eV of their top, the valence bands have maxima at a point near k = (0, 1, 0.31) (2 valleys) and at a point near k = (0.43, 0.99, 0) (2 valleys, 0.17 eV lower). Here k is in the reciprocal axes of the conventional cell. Valleys with a barrier of under 15 meV between them count as one.", "The undoped values hang on the gap, and the coefficient above all on the assumption that electrons and holes have the same relaxation time. At 600 and 900 K they hold only for a perfect crystal, since a real one's defects can outnumber so few carriers. At 600 K the coefficient can be tens of μV/K off, since the sums count no state over 18 kT from the Fermi level. At 300 K the gap is too wide for the sums to give them.", "The highest power factor is sought among the dopings of 10¹⁷ to 10²¹ per cm³ that give the coefficient the carriers' own sign, and leave the Fermi level within 0.5 eV of the gap. At 300, 600 and 900 K it is still rising at one of those limits. At 300 and 600 K its coefficient is under 100 μV/K in size, so the carriers' own conduction of heat would leave a poor thermoelectric.", "The remaining notes are on the crystal's structure and ground state.", "The crystal lies 7 meV per atom above another structure of this formula, a measured one (COD 8104281) in space group Pnma.", "At its size, the gap in r²SCAN+rVV10 is typically 20 to 40% too narrow, by our tests, and can be under half the real one."]}, "run_times": {"this_property": ["r²SCAN single point, 2 runs (4 atoms): 6 s (120 k-points) and 11 s (420 k-points) on 4 vCPUs (AMD EPYC).", "r²SCAN single point with band energies, 4 runs (4 atoms, 120 k-points): from 6 s (bands at 37 k-points) to 11 s (bands at 120 k-points) on 4 vCPUs (AMD EPYC), summing to 30 s.", "r²SCAN+SOC single point with band energies, 4 runs (4 atoms, 120 k-points): from 8 s (bands at 98 k-points) to 12 s (bands at 200 k-points) on 16 vCPUs (Intel Xeon), summing to 42 s.", "BoltzTraP2, band interpolation and Boltzmann transport (4 atoms, 10 bands, 533 irreducible k-points): 40 s on 4 vCPUs (Intel Xeon).", "BoltzTraP2, band interpolation and search for valleys (4 atoms, 10 bands, 533 irreducible k-points): 33 s on 4 vCPUs (Intel Xeon).", "Together these used 19 vCPU-minutes."]}}